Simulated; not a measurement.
{"formula": "ScZrCoRu", "space_group": "F-43m", "property": "relaxed structure and formation energy", "method": {"name": "r²SCAN", "program": "our DFT code", "known_error": "On magnetic metals in our tests, it missed measured formation enthalpies by 0.08 eV per atom and volumes by 2% on average. Its competing phases and elements may have used any of our builds. Put on one zero, their energies agreed within 0.13 meV per atom in nine of ten, but about one magnetic run in fifty ended in another state."}, "notes": ["A learned potential took the relaxation's first steps, and DFT finished it. No distortion of lower symmetry was looked for, except any that an order of spins or orbitals brings, so the crystal may be unstable against one.", "The hull is built from a list of measured and predicted phases of these elements, in the same method. Most of those were relaxed by a learned potential and then loosely by DFT, which in a few left the potential's cell as it was.", "In our tests the cohesive energies of 22 transition metals missed by 0.4 eV per atom on average, and a compound carries its elements' errors in proportion.", "The states at the Fermi level are averaged over about 0.1 eV.", "Our list of phases has no other structure of this formula, so none was compared.", "r²SCAN puts the magnetic metals Cr, Fe and Co too low in energy beside many of their compounds, so one that has been made can seem unstable, most of all where that element is among its competing phases. In our tests, the formation energies of CoSb, Co₂P, Zr₂Co, HfCo₂, FeGe, FeSi and Cr₃Si lay about 0.1 to 0.2 eV per atom above measured ones, but those of Pt's alloys with Cr or Fe (CrPt₃, FePt, FePt₃ and Fe₃Pt) lay about as far below.", "r²SCAN can give a metal moments that are too large, or that the real one lacks, and can choose the wrong order."], "structure": {"cell": {"a": 6.407}, "sites": [["Sc", "4a", 0, 0, 0], ["Zr", "4b", 0.5, 0.5, 0.5], ["Co", "4c", 0.25, 0.25, 0.25], ["Ru", "4d", 0.75, 0.75, 0.75]], "relaxed_in": "r²SCAN", "before_relaxation": {"source": "a calculated one from the Alexandria database", "space_group": "F-43m", "cell": {"a": 6.409}, "sites": [["Sc", "4a", 0, 0, 0], ["Zr", "4b", 0.5, 0.5, 0.5], ["Co", "4c", 0.25, 0.25, 0.25], ["Ru", "4d", 0.75, 0.75, 0.75]]}}, "values": {"formation_energy_eV_per_atom": -0.52, "energy_above_hull_meV_per_atom": 11, "cohesive_energy_eV_per_atom": 5.71, "band_gap_eV": 0.0, "states_at_fermi_level_per_eV_per_atom": 0.32, "unenhanced_sommerfeld_coefficient_mJ_per_K2_per_mol_of_atoms": 0.75, "density_g_per_cm3": 7.48, "volume_Å3_per_atom": 16.44, "magnetic_order": "antiferromagnetic", "kind_of_order_is_decided_in_this_method": true, "net_moment_μB_per_formula_unit": 0.0, "dimensions_of_bonding": 3, "is_polar": false, "nearest_neighbours_Å": {"Sc–Co": 2.77, "Sc–Ru": 2.77, "Zr–Co": 2.77}, "neighbours": {"Sc": "4 Co at 2.77 Å, 4 Ru at 2.77 Å and 6 Zr at 3.20 Å", "Zr": "4 Co at 2.77 Å, 4 Ru at 2.77 Å and 6 Sc at 3.20 Å", "Co": "4 Sc at 2.77 Å, 4 Zr at 2.77 Å and 6 Ru at 3.20 Å", "Ru": "4 Sc at 2.77 Å, 4 Zr at 2.77 Å and 6 Co at 3.20 Å"}, "lowest_mixture_of_other_formulas": [{"formula": "Sc2ZrCo3", "space_group": "P-3m1", "share_of_atoms": 0.5, "formation_energy_eV_per_atom": -0.333, "structure_is_from": "Alexandria"}, {"formula": "ScZr2Ru3", "space_group": "P-3m1", "share_of_atoms": 0.5, "formation_energy_eV_per_atom": -0.73, "structure_is_from": "Alexandria"}], "energy_above_that_mixture_meV_per_atom": 11}, "repeats": [{"of": "relaxation and ground state", "report": ["VASP relaxed ScZrCoRu again in r²SCAN, from our DFT code's structure but with its own starting spins, with VASP's own PAW files and energies of the elements. Our DFT code's values are in brackets.", "It has space group F-43m, with a = 6.407 Å (6.407 Å).", "Formation energy: −0.521 eV per atom (−0.520).", "Volume: 16.44 Å³ per atom (16.44).", "Gap: 0.00 eV (0.00).", "Net moment: 0.00 μB per formula unit (0.00).", "Largest site moment: 1.32 μB (1.31).", "Magnetism: antiferromagnetic, with no net moment. Spins are opposed in 2/3 of the Co–Co pairs at 4.53 Å and in none at 6.41 Å. The spins form alternating (100) layers, 3.2 Å apart. The moments within atomic spheres, whose radii are about 0.4 of each atom's shortest bond and so grow with it, are Co ±1.32, Ru ±0.15 μB.", "This is the lowest state found from five collinear starts. On the structure relaxed from parallel spins, rougher runs with fewer k-points give the states these energies in meV per Co, by the share of Co–Co pairs that are opposed: this order (2/3 at 4.53 Å and none at 6.41 Å), −59; 2/3 at 4.53 Å and 1/3 at 6.41 Å, −15.9; parallel, 0; half at 4.53 Å and all at 6.41 Å, +108. With each relaxed and with the full k-points, this state lies 55 meV per Co below parallel spins. The list leaves out the state without moments, which lies at +176.", "This order strains the crystal by up to 0.2%, which is averaged out in the structure above."], "run_times": {"this_calculation": ["The learned potential PET-OMat, finite-difference Hessian to precondition DFT's relaxation, 3 runs: from 8 s (4 atoms) to 14 s (8 atoms) on 4 vCPUs (AMD EPYC), summing to 30 s."]}}], "notes_on_the_results": {"notes": ["The formation energy is relative to hcp Sc (ferromagnetic in r²SCAN, unlike the real metal; the moments lower that metal by about 40 meV per Sc atom), ω-Zr (lower in r²SCAN than its usual form), ferromagnetic fcc Co (lower in r²SCAN than its usual form) and hcp Ru."]}, "run_times": {"relaxation_and_ground_state": ["The learned potential PET-OMat, first guess at the structure, which DFT may not use (4 atoms): 7 s on 4 vCPUs (Intel Xeon).", "Our DFT code, r²SCAN single point, 8 runs: from 5 s (4 atoms, 5×5×5 k-mesh, spin-polarised) to 58 s (8 atoms, 640 k-points, spin-polarised) on 4 vCPUs (Intel Xeon), summing to 2.8 min.", "Our DFT code, r²SCAN single point (16 atoms, 216 k-points, spin-polarised, light settings): 24 s on 16 vCPUs (Intel Xeon).", "Our DFT code, r²SCAN relaxation (4 atoms, 8×8×8 k-mesh, spin-polarised, 5 steps): 12 s on 4 vCPUs (AMD EPYC).", "Our DFT code, r²SCAN relaxation, 2 runs (spin-polarised, 4 steps): 12 s (4 atoms, 15×15×15 k-mesh) and 44 s (8 atoms, 640 k-points) on 16 vCPUs.", "Our DFT code, r²SCAN single point with band energies (8 atoms, 640 k-points, bands at 160 k-points, spin-polarised): 18 s on 16 vCPUs (AMD EPYC).", "Together these used 38 vCPU-minutes."]}}